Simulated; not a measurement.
{"formula": "PtP2O7", "space_group": "P-1", "property": "Bader charges", "method": {"name": "r²SCAN, with Bader's analysis of the density", "program": "our DFT code", "known_error": "In our tests on over 100 crystals, our DFT code's and VASP's mean charges of an element differed by 0.01 e in the median, and by about 0.3 e at most, in perchlorates, where our DFT code's match a calculation with all the electrons."}, "notes": ["Sites are numbered by element in the order of the structure's list, and are given only where an element's atoms differ by 0.05 e or more.", "A Bader charge is not an oxidation state: in a salt it's usually smaller, and in an alloy it also counts how the atoms share the space.", "Our own script averages the atoms' charges, and gives any maximum of the density on a bond between two like atoms of a non-metal or metalloid to those atoms.", "The values leave out spin–orbit coupling.", "The remaining notes are on the crystal's structure and ground state.", "In our tests on compounds of Rh, Ir, Pd, Pt or Au with oxygen or a halogen, the gap in r²SCAN was typically 30 to 50% narrower than HSE06's, which may itself be too wide."], "values": {"mean_charges_e": {"Pt": 1.87, "P": 3.88, "O": -1.37}, "charges_of_unlike_sites_e": {"O1": -1.34, "O2": -1.35, "O3": -1.59, "O4": -1.33, "O5": -1.34, "O6": -1.34, "O7": -1.32}, "mean_basin_volumes_Å3": {"Pt": 12.1, "P": 2.8, "O": 14.5}}, "structure": {"cell": {"a": 4.744, "b": 6.844, "c": 7.981, "alpha": 91.67, "beta": 91.98, "gamma": 107.39}, "sites": [["Pt", "1a", 0, 0, 0], ["Pt", "1h", 0.5, 0.5, 0.5], ["P", "2i", 0.0436, 0.6476, 0.2674], ["P", "2i", 0.3832, 0.7496, 0.8117], ["O", "2i", 0.107, 0.3271, 0.571], ["O", "2i", 0.1435, 0.8393, 0.1673], ["O", "2i", 0.18, 0.5245, 0.8514], ["O", "2i", 0.1957, 0.8958, 0.815], ["O", "2i", 0.323, 0.5843, 0.2967], ["O", "2i", 0.3767, 0.2216, 0.0497], ["O", "2i", 0.481, 0.7484, 0.6312]], "relaxed_in": "r²SCAN", "starting_structure": "a calculated one from the Open Quantum Materials Database"}, "ground_state": {"method": "r²SCAN", "program": "our DFT code", "energy_above_hull_meV_per_atom": 0, "magnetic_order": "none"}, "notes_on_the_results": {"notes": ["The basins leave out 3% of the cell, where the density is under 0.001 electrons per bohr³."]}, "run_times": {"this_property": ["Our DFT code, r²SCAN single point with Bader charges (20 atoms, 160 k-points): 29 s on 16 vCPUs (AMD EPYC)."]}}